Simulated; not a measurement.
{"formula": "KPb2Cl5", "space_group": "P2_1/c", "property": "a calculation that gave no result", "of": "relaxed structure and ground state", "method": {"name": "r²SCAN", "program": "ABINIT 10.8.3", "in_general": "The crystal is relaxed with density functional theory in ABINIT, a plane-wave PAW code, using r²SCAN, a meta-GGA functional, with spin. DFT starts from a learned potential's guess (PET-MAD or PET-OMat) where that lies near the starting structure, and from the starting structure too where the guess goes far. A few collinear magnetic orders are tried wherever a moment survives, and the relaxation keeps the starting symmetry unless such an order lowers it. All this is at 0 K, for perfectly ordered crystals, without zero-point energy, spin–orbit coupling, a Hubbard U or long-range dispersion forces. ABINIT's PAW files are the JTH set, which was made with PBE. In our tests ABINIT's formation energies differed from those of another code, our DFT code, by 7 meV per atom in the median, but by 40 to 70 in some oxides, oxysalts, nitrides and fluorides."}, "notes": ["Its times may leave out other runs that it had begun."], "structure": {"relaxed_in": null, "starting_structure": "a measured one from the Crystallography Open Database", "before_relaxation": {"space_group": "P2_1/c", "cell": {"a": 8.864, "b": 7.932, "c": 12.491, "beta": 90.15}, "sites": [["K", "4e", 0.0151, 0.0429, 0.3295], ["Pb", "4e", 0.2449, 0.5647, 0.4937], ["Pb", "4e", 0.4946, 0.0137, 0.3264], ["Cl", "4e", 0.0413, 0.1918, 0.0715], ["Cl", "4e", 0.2175, 0.6941, 0.7195], ["Cl", "4e", 0.2555, 0.1471, 0.811], ["Cl", "4e", 0.2728, 0.5306, 0.9873], ["Cl", "4e", 0.466, 0.1545, 0.1011]]}}, "notes_on_the_results": {"notes": ["It stopped with an error."]}, "run_times": {"this_calculation": ["The learned potential PET-MAD, first guess at the structure, which DFT may not use (32 atoms): 14 s on 4 vCPUs (AMD EPYC).", "ABINIT, r²SCAN single point, 2 runs (32 atoms, 8 k-points, spin-polarised, light settings): 25 min each on 16 vCPUs (AMD EPYC).", "The learned potential PET-OMat, finite-difference Hessian to precondition DFT's relaxation, 3 runs (32 atoms): 12 to 13 s each on 4 vCPUs (AMD EPYC), summing to 37 s.", "ABINIT, r²SCAN relaxation, 3 runs (32 atoms): from 65 min (24 k-points, 3 steps) to 4.3 h (8 k-points, 10 steps) on 16 vCPUs (AMD EPYC), summing to 7.1 h.", "ABINIT, r²SCAN single point with band energies, unfinished, 2 runs (32 atoms): 10 min (12 k-points) and 18 min (24 k-points) on 16 vCPUs (AMD EPYC).", "Together these used 134 vCPU-hours."]}}